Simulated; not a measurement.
{"formula": "Zr3Ga4", "space_group": "Cmcm", "property": "optical response and colour of a metal", "method": {"name": "r²SCAN", "program": "dft", "known_error": "In our tests on 21 metals, its reflectance near 633 nm missed the measured one by 4 percentage points in the median, but by 19 to 28 in copper, TiN and AuAl₂, and in an earlier test by 38 in VN."}, "notes": ["The spectrum is that of independent particles, without local fields or spin–orbit coupling. The free electrons' damping isn't calculated, but taken as 0.1 eV. The transitions between bands are smeared by 0.1 eV, and their lifetimes, which would smooth peaks and dips, are left out.", "A reflectance is a flat surface's at normal incidence, and the colour is that of its mirror reflection in daylight. They and ε are means over polarisations. The film is free-standing and has that mean ε, and the sunlight is AM1.5G. The sphere is far smaller than the wavelength, and a value for a range is a mean over photon energy.", "The lowest plasmon is taken as the first energy at which ε₁ rises through zero with an ε₂ under 2, or under 5 if that zero is sharp. The strongest peak of energy loss can lie far higher. Over 8 eV ε₁ often grazes zero, so the plasmon can be many eV wide, and another zero could have counted. Its energy hasn't been tested against measurement."], "structure": {"cell": {"a": 3.873, "b": 10.115, "c": 13.193}, "sites": [["Zr", "4c", 0, 0.0119, 0.25], ["Zr", "8f", 0, 0.3009, 0.1], ["Ga", "4a", 0, 0, 0], ["Ga", "4c", 0, 0.7415, 0.25], ["Ga", "8f", 0, 0.4099, 0.6041]], "relaxed_in": "r²SCAN", "starting_structure": "a calculated one from the Alexandria database"}, "values": {"unscreened_plasma_energy_of_free_electrons_eV": 3.28, "least_unscreened_plasma_energy_over_polarisations_eV": 3.19, "polarisation_of_plasmon_and_onset": "none, as they are those of the mean ε", "lowest_plasmon_eV": 15.77, "interband_onset_eV": null, "reflectance_percent": {"450 nm": 45, "550 nm": 48, "633 nm": 50, "650 nm": 50}, "permittivity_at_633_nm": {"ε1": 4.8, "ε2": 20}, "interband_ε2": {"0.5 eV": 57, "0.75 eV": 28, "1 eV": 21, "1.25 eV": 20, "1.5 eV": 19, "2 eV": 20, "3 eV": 15, "5 eV": 14}, "colour_CIELAB": {"L*": 75, "a*": 1, "b*": 3, "C*": 4}, "sunlight_absorbed_by_an_opaque_piece_percent": 49, "daylight_through_a_10_nm_film_percent": 26, "width_of_hyperbolic_range_eV": 0.0, "absorption_of_a_small_sphere_in_water_um2_per_um3": {"400 to 700 nm": 13, "700 to 1350 nm": 5.8}, "mean_interband_ε2_from_800_to_2500_nm": 25}, "ground_state": {"method": "r²SCAN", "program": "dft", "energy_above_hull_meV_per_atom": 45, "magnetic_order": "none"}, "notes_on_the_results": {"notes": ["The free electrons' plasma energy is 3.28 eV (3.4 along a, 3.2 along b and 3.3 along c). The mean ε₁ first rises through zero at 0.98 eV, but with an ε₂ of 22 that is too damped to count as a plasmon. The lowest zero that is sharp, or has little loss, is the plasmon at 15.77 eV.", "The mean ε₂ of the transitions between bands is already over 1 at 0.3 eV, the lowest energy that is looked at, so no onset is given. A clear window, in which it stays under 1 just above the plasmon, is looked for only where the plasmon lies under 5 eV.", "At 633 nm, depending on the polarisation, it reflects 49% along a, 49% along b and 53% along c, a contrast of 5 points by the unrounded values.", "The absorption of a small sphere of it in water has no strong, clear peak between 0.5 and 5 eV, but rises to 37 μm² per μm³ by 5 eV. The sphere's plasmon needs ε₁ near −3.5 and a small ε₂.", "From 4.68 eV to 5.06 eV, ε₁ is negative for one polarisation and positive for another, and that is the widest of several such stretches. But to count as hyperbolic it has to be larger in size than ε₂ in both, and no such range is 0.05 eV wide. Within that stretch it comes nearest at 4.95 eV, where ε is 1.8 + 15i along a, −1.5 + 13i along b and −0.28 + 14i along c."]}, "run_times": {"this_property": ["r²SCAN single point with independent-particle optics (14 atoms, 288 k-points, 144-point k-mesh for the optics, 196 bands, k·p interpolation between the k-points): 57 s on 16 vCPUs (AMD EPYC)."]}}